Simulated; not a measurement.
{"formula": "GaTeI7", "space_group": "Pc", "property": "refractive index and optical absorption", "method": {"name": "r²SCAN+rVV10 by independent particles, moved to HSE06's gap, without excitons, local fields, phonons or spin–orbit coupling", "program": "dft", "known_error": "In our tests on three crystals of molecules or rare-gas atoms the refractive index was 6 to 9% too high, partly because their relaxed cells are denser than the measured ones."}, "notes": ["Local fields, which are strong in a molecule or a molecular ion, would lower the index most along its bonds, and can halve the birefringence. If p, d or f levels of Te and I form a band edge, spin–orbit coupling mixes them, which can brighten a weak or forbidden transition, though not one that parity forbids, and can shrink the spread between polarisations.", "The onsets rest on HSE06's gap, which is too narrow in such crystals, and leave out excitons, which lower a real edge and so take back much of that error, or reverse it. In our two tests, that gap lay 0.3 and 0.4 eV above the measured edge of absorption.", "Coordinates of k are in the reciprocal axes of the conventional cell.", "The remaining notes are on the crystal's structure and ground state.", "With spin–orbit coupling a gap in r²SCAN+rVV10 is usually too narrow, so it needn't be nearer the real one than the gap without."], "caution": "Some of these results are doubtful; see the notes after them.", "structure": {"cell": {"a": 7.197, "b": 7.12, "c": 16.123, "beta": 102.52}, "sites": [["Ga", "2a", 0, 0.0148, 0], ["Te", "2a", 0.2767, 0.4211, 0.1536], ["I", "2a", 0.1404, 0.363, 0.7675], ["I", "2a", 0.3381, 0.1286, 0.9986], ["I", "2a", 0.4902, 0.1767, 0.2694], ["I", "2a", 0.572, 0.3595, 0.6276], ["I", "2a", 0.7713, 0.1725, 0.8748], ["I", "2a", 0.9076, 0.1272, 0.1377], ["I", "2a", 0.9722, 0.3402, 0.4826]], "relaxed_in": "r²SCAN+rVV10", "starting_structure": "a calculated one from the Materials Project"}, "values": {"refractive_index_at_long_wavelengths": 2.41, "electronic_permittivity": 5.8, "refractive_index_at_589_nm": 2.78, "refractive_index_at_589_nm_by_polarisation": {"nearly perpendicular to the ab plane": 2.67, "at 5° from a": 2.81, "along b": 2.85}, "birefringence_at_long_wavelengths": 0.113, "birefringence_at_589_nm": 0.182, "abbe_number": null, "onset_of_direct_absorption_at_1_per_μm_eV": 2.56, "onset_above_band_gap_eV": 0.13, "onset_of_direct_absorption_at_10_per_μm_eV": 2.73, "direct_absorption_at_589_nm_per_μm": 0, "efficiency_of_an_ideal_solar_cell_0.5_μm_thick_by_direct_absorption_percent": 10.6}, "ground_state": {"method": "r²SCAN+rVV10", "program": "dft", "energy_above_hull_meV_per_atom": 4, "magnetic_order": "none"}, "notes_on_the_results": {"notes": ["Every transition is moved up by 0.52 eV, which makes the least direct gap 2.56 eV, as in HSE06. The band gap in HSE06 is 2.43 eV, and without phonons nothing is absorbed between the two.", "The transition across r²SCAN+rVV10's least direct gap, at a point near k = (0.21, 0.25, −0.53), is weak: its Kane energy 2|p|²/m is 0.35 eV, as a mean over polarisations. The first transition at that point whose mean Kane energy is 1 eV or more lies 0.32 eV higher.", "Some polarisation reaches 1 per μm at 2.56 eV, and at 2.66 eV all of them do, a spread of 0.10 eV. The first polarisation lies nearly perpendicular to the bc plane and the last at 11° from c, 86° apart.", "Up to 10 eV, the mean ε₂, smoothed by 0.1 eV, has peaks of 11 at 3.3 eV, 4.8 at 7.0 eV and 6.1 at 8.5 eV.", "The mean index rises by 0.6392 from 656 to 486 nm, for an Abbe number of 2.8, which doesn't count, since the crystal absorbs at or near those wavelengths.", "Sunlight (AM1.5G) offers 7.1 mA/cm² above the band gap of 2.43 eV, of which a film 500 nm thick on a mirror, with no reflection at its front, absorbs 5.4 by direct transitions. With only the radiative loss of a perfect absorber with that gap, a film's efficiency would be 10.6%.", "Spin–orbit coupling, which is left out, narrows the least direct gap by 0.25 eV, and may move the onsets by as much.", "The remaining notes are on the crystal's structure and ground state.", "The ground state's band edges weren't searched for again with spin–orbit coupling, so its gap with that may be too wide.", "In our tests on crystals of molecules, so narrow a gap in r²SCAN+rVV10 was typically 25 to 40% narrower than HSE06's, which may itself be too narrow."]}, "run_times": {"this_property": ["HSE06 single point with band energies (18 atoms, 12 k-points, bands at 8 k-points): 2.0 min on 32 vCPUs (Intel Xeon).", "r²SCAN+rVV10 single point with independent-particle optics (18 atoms, 24 k-points, 280 bands, k·p interpolation between the k-points): 78 s on 16 vCPUs (Intel Xeon).", "r²SCAN+rVV10 single point with independent-particle optics (18 atoms, 24 k-points, 1 k-point for the optics, 42 empty bands): 49 s on 16 vCPUs (Intel Xeon).", "Together these used 98 vCPU-minutes."]}}